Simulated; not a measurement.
{"formula": "La3Pd7Ge2", "space_group": "I4/mmm", "property": "plasma frequency and Fermi velocity", "method": {"name": "r²SCAN", "program": "The DFT code and BoltzTraP2 26.3.1", "known_error": "In our tests on 28 metals, its plasma frequencies missed the measured ones by 13% in the median and were mostly too high, most of all in the magnets Fe and FeSn, at 1.7 and 2.6 times the measured."}, "notes": ["BoltzTraP2 interpolated the bands from 218 irreducible k-points. The sums over the Fermi surface are at 300 K, without spin–orbit coupling. The plasma frequency is Drude's, unscreened. All electrons are taken to have one mean free path λ, which isn't calculated. Correlations that make electrons heavier are left out."], "values": {"plasma_frequency_eV": 3.18, "rms_fermi_velocity_1e5_m_per_s": 3.75, "resistivity_times_mean_free_path_1e-16_ohm_m2": 20.1, "lowest_plasma_frequency_eV": 2.66, "highest_plasma_frequency_eV": 3.41, "resistivity_times_mean_free_path_along_best_axis_1e-16_ohm_m2": 17.2, "resistivity_times_mean_free_path_along_worst_axis_1e-16_ohm_m2": 30.5}, "structure": {"cell": {"a": 4.166, "c": 27.953}, "sites": [["La", "2a", 0, 0, 0], ["La", "4e", 0, 0, 0.1743], ["Pd", "2b", 0, 0, 0.5], ["Pd", "4e", 0, 0, 0.2821], ["Pd", "8g", 0, 0.5, 0.0778], ["Ge", "4e", 0, 0, 0.3741]], "relaxed_in": "r²SCAN", "starting_structure": "a calculated one from the Alexandria database"}, "ground_state": {"method": "r²SCAN", "program": "dft", "energy_above_hull_meV_per_atom": 97, "magnetic_order": "none"}, "notes_on_the_results": {"notes": ["The plasma frequency is 3.41 eV in the ab plane and 2.66 along c, with a root mean square of 3.18. On their own k-mesh, these sums have 0.56 states per eV and atom at the Fermi level.", "The resistivity times λ is 17.2 × 10⁻¹⁶ Ω m² in the ab plane and 30.5 along c, with a harmonic mean of 20.1."]}, "run_times": {"this_property": ["r²SCAN single point with band energies (12 atoms, 200 k-points, bands at 40 k-points): 32 s on 4 vCPUs (Intel Xeon).", "r²SCAN single point with band energies, 4 runs (12 atoms, 200 k-points): from 14 s (bands at 106 k-points) to 76 s (bands at 320 k-points) on 16 vCPUs (Intel Xeon), summing to 2.4 min.", "BoltzTraP2, band interpolation and Boltzmann transport, 3 runs (12 atoms, 5 bands): from 4 s (40 irreducible k-points) to 4 s (218 irreducible k-points) on 4 vCPUs (Intel Xeon), summing to 12 s.", "Together these used 41 vCPU-minutes."]}}